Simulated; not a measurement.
{"formula": "Cs2KNa2ReO6", "space_group": "C2/m", "property": "orbital make-up of the electronic states", "method": {"name": "r²SCAN, with Löwdin's projections of the states", "program": "our DFT code", "known_error": "In our tests on 61 crystals, our DFT code and VASP agreed within 0.05 eV on a centre and 1 point on a share nine times in ten, but another choice of orbitals often changes a share by 10 to 60% of itself, and typically moves a centre by 0.1 eV, or by 0.3 for an early metal's d and 0.7 for a metal's p."}, "notes": ["Our DFT code projects the states on free atoms' orbitals, made orthogonal by Löwdin's method, and our own script averages over energy, so counts and shares are approximate.", "A shell's centre is the mean energy of the middle 80% of its filled states, over all its element's atoms, and its marks are the means around their 10% and 90% points. Its count includes its share of the bonds, so a formally empty shell has one too.", "What a shell has below the lowest energy that is counted, as in the 2s bands of N, O and F, is left out, so its count can be short.", "Energies are from the valence-band top, and states are counted down to −12 eV, or −17 for Cs 5p and K 3p. A shell may have gaps between its marks, so its centre is a mean and needn't be a level. Weight in a distant band can pull a mark far out, and the centre too.", "The shares of the highest filled and the lowest empty state are means over any states that are degenerate with them. Those within 0.3 eV can differ, since a flatter band nearby can outweigh that state.", "The rest of the states lies in shells that aren't named, such as most elements' outer s, or in no orbital, as between the atoms. Most metals' empty p shells aren't projected on, so their neighbours' counts and shares take in part of that weight.", "The empty d shell of Cs isn't projected on, so the other atoms' shares take in part of that weight.", "These states are calculated without spin–orbit coupling, which would split Cs 5p and Re 5d.", "The remaining notes are on the crystal's structure and ground state.", "The gap in r²SCAN is typically 20 to 30% too narrow, by our tests."], "structure": {"cell": {"a": 6.565, "b": 12.554, "c": 5.696, "beta": 107.75}, "sites": [["Cs", "4g", 0, 0.177, 0], ["K", "2c", 0, 0, 0.5], ["Na", "4h", 0, 0.3891, 0.5], ["Re", "2b", 0, 0.5, 0], ["O", "4i", 0.3092, 0, 0.1927], ["O", "8j", 0.1648, 0.3934, 0.2082]], "relaxed_in": "r²SCAN", "starting_structure": "a calculated one from the Open Quantum Materials Database"}, "values": {"filled_shells": {"Cs 5p": {"electrons_per_atom": 5.9, "centre_eV": -7.42, "lower_mark_eV": -7.9, "upper_mark_eV": -6.3}, "K 3p": {"electrons_per_atom": 6.0, "centre_eV": -12.57, "lower_mark_eV": -12.7, "upper_mark_eV": -12.3}, "Re 5d": {"electrons_per_atom": 3.8, "centre_eV": -4.31, "lower_mark_eV": -4.7, "upper_mark_eV": -4.0}, "O 2p": {"electrons_per_atom": 5.0, "centre_eV": -1.69, "lower_mark_eV": -4.4, "upper_mark_eV": -0.2}}, "shares_within_0.3_eV_of_the_valence_band_top_percent": {"O 2p": 97, "the rest": 3}, "shares_within_0.3_eV_of_the_conduction_band_bottom_percent": {"Re 5d": 49, "O 2p": 33, "the rest": 18}, "shares_of_the_highest_filled_state_percent": {"O 2p": 98, "the rest": 2}, "shares_of_the_lowest_empty_state_percent": {"Re 5d": 41, "O 2p": 26, "the rest": 33}}, "ground_state": {"method": "r²SCAN", "program": "our DFT code", "energy_above_hull_meV_per_atom": 48, "magnetic_order": "none"}, "notes_on_the_results": {"notes": ["The highest energy at which Cs 5p holds most of the states is −6.77 eV, and the next band begins 2.05 eV above that. The highest energy at which K 3p holds most of the states is −12.27 eV, and the next band begins 4.15 eV above that."]}, "run_times": {"this_property": ["Our DFT code, r²SCAN single point with density of states (12 atoms, 5×5×5 k-mesh, 10×10×10 k-mesh for the density of states): 34 s on 16 vCPUs (Intel Xeon)."]}}